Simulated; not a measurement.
{"formula": "CaSO4", "space_group": "Cmcm", "property": "point defect", "of": {"defect": "interstitial O"}, "method": {"name": "DD-RSH-CAM supercell at one k-point, with the atoms held where r²SCAN left them after a search in PBEsol, and corrected for its size", "program": "VASP 6.6.1, with our DFT code for the band gap and the permittivities, and pydefect 0.10.1 for the correction", "known_error": "This sort of defect wasn't checked systematically, but donors' levels deeper than 0.1 eV were 0.4 eV from measured ones on average, and anion vacancies' 0.2 eV."}, "notes": ["Charges from +2 to −2 were calculated, in a supercell of 72 atoms whose images lie 9.9 Å apart. There, at one mean-value k-point, away from Γ, VASP relaxed 16 defect structures with PBEsol, and then, with r²SCAN, the best at each charge that the defect held. A relaxation stops, often at its first step in the second functional, once it is predicted to gain under 4 meV more in the first or 8 meV in the second, and that gain is counted. One that runs out of steps may have up to 50 meV left. The size correction (after Kumagai and Oba) uses a static permittivity of 5.8 to 7.3 by axis.", "Each charge's spin was chosen in PBEsol, at a k-point that splits degenerate levels, so a higher one may be the true one. Only its likeliest places were calculated, so a lower one may have been missed. Only the nearest neighbours are listed, so longer bonds may be left out.", "In our tests on nine oxides of Zn, Cd or main-group metals, DD-RSH-CAM's gap was always wider than the measured one, by 0.7 eV on average. So this gap may be too wide, and levels may lie nearer one edge or both than is given.", "The remaining notes are on the crystal's structure and ground state.", "The gap in r²SCAN is typically 20 to 30% too narrow, by our tests."], "caution": "Some of these results are doubtful; see the notes after them.", "values": {"host_band_gap_eV": 10.83, "stable_charges": [1, 0, -1, -2], "transition_levels": [{"charges": "+1/0", "above_valence_band_eV": 3.27, "below_conduction_band_eV": 7.56}, {"charges": "0/-1", "above_valence_band_eV": 4.99, "below_conduction_band_eV": 5.84}, {"charges": "-1/-2", "above_valence_band_eV": 7.1, "below_conduction_band_eV": 3.73}]}, "structure": {"cell": {"a": 7.005, "b": 6.203, "c": 7.011}, "sites": [["Ca", "4c", 0, 0.1495, 0.25], ["S", "4c", 0, 0.6531, 0.25], ["O", "8f", 0, 0.2036, 0.5813], ["O", "8g", 0.1702, 0.512, 0.25]], "relaxed_in": "r²SCAN", "starting_structure": "a measured one from the Crystallography Open Database"}, "ground_state": {"method": "r²SCAN", "program": "our DFT code", "energy_above_hull_meV_per_atom": 0, "magnetic_order": "none"}, "notes_on_the_results": {"notes": ["VASP then ran DD-RSH-CAM on five of the defect's structures and on the perfect cell, with the atoms held. Those are the states that were stable in r²SCAN or might become so, and the hybrid hasn't tested any other charge. The valence-band top is the perfect cell's highest level, moved by r²SCAN's step from its k-point to the true top, and the gap of 10.8 eV is DD-RSH-CAM's by our DFT code. DD-RSH-CAM's share of exact exchange falls from 100% at short range to 39% at long range, which is the inverse of the crystal's electronic permittivity, and is half way between at 0.3 Å.", "As the Fermi level rises through the gap, the defect's charge goes from +1 to 0, then −1, then −2. (+1/0) lies 3.27 eV above the valence-band top and 7.56 eV below the conduction-band bottom. (0/−1) lies 4.99 eV above the valence-band top and 5.84 eV below the conduction-band bottom. (−1/−2) lies 7.10 eV above the valence-band top and 3.73 eV below the conduction-band bottom.", "Counting from the valence-band top, the study from r²SCAN's energies, in HSE06's gap of 8.1 eV, has (+1/0) at 1.47 eV; (0/−1) at 3.28 eV; (−1/−2) at 4.51 eV. That puts (+1/0) 6.62 eV, (0/−1) 4.81 eV and (−1/−2) 3.58 eV below HSE06's conduction-band bottom.", "At a charge of −2, it has 1 S at 1.57 Å and 2 Ca at 2.37 Å, and one O atom has moved 1.0 Å away from it. At a charge of −1, with one unpaired electron and 88% of the atoms' spin on one O, it has 4 O at 2.22 to 2.71 Å, 3 Ca at 2.31 to 2.44 Å and 1 S at 2.63 Å, and one O atom has moved 0.9 Å away from it. At a charge of 0, it has 1 O at 1.49 Å. At a charge of +1, with one unpaired electron and 80% of the atoms' spin on one O, it has 1 O at 1.36 Å.", "At a charge of 0, DD-RSH-CAM leaves a force of 2.4 eV/Å, net of any in the perfect cell, on an atom, so that state might gain up to some tenths of an eV by relaxing."]}, "run_times": {"this_property": ["Our DFT code, r²SCAN DFPT permittivity and Born charges with their ground state (12 atoms, 72 k-points, further k-points of its own for the field's response): 7 s on 16 vCPUs (AMD EPYC).", "Our DFT code, RPA@r²SCAN dielectric matrix at one q-point with its ground state (12 atoms, 4 k-points, 635 empty bands, 150 eV screening cutoff): 12 s on 16 vCPUs (AMD EPYC).", "Our DFT code, DD-RSH-CAM single point (12 atoms, 32 k-points): 22 s on 16 vCPUs (AMD EPYC).", "Our DFT code, r²SCAN single point (12 atoms, 72 k-points): 7 s on 4 vCPUs (AMD EPYC).", "Our DFT code, HSE06 single point (12 atoms, 32 k-points): 12 s on 16 vCPUs (AMD EPYC).", "Our DFT code, r²SCAN single point with band energies (12 atoms, 108 k-points, bands at 4 k-points): 8 s on 4 vCPUs (AMD EPYC).", "Our DFT code, r²SCAN DFPT Γ-point phonons, permittivity and Born charges with their ground state (12 atoms, 72 k-points, further k-points of its own for the field's response): 16 s on 16 vCPUs (AMD EPYC).", "pydefect, finite-size charge corrections, 19 runs: 2 to 4 s each on 4 vCPUs, summing to 43 s.", "Its runs, timed or not, include those on the perfect crystal, and the semilocal search for the defect's structures."]}}